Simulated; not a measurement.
{"formula": "Na2Ga2GeO6", "space_group": "C2/m", "property": "refractive index and optical absorption", "method": {"name": "r²SCAN by independent particles, moved to HSE06's gap, without excitons, local fields, phonons or spin–orbit coupling", "program": "dft", "known_error": "In our tests on 54 crystals with direct gaps over 1.2 eV, it missed the refractive index measured below the gap by 3% on average, while Abbe numbers were about a quarter too high, and absorption near the edge was often only half the measured."}, "notes": ["The remaining notes are on the crystal's structure and ground state.", "The gap in r²SCAN is typically 20 to 30% too narrow, by our tests."], "values": {"refractive_index_at_long_wavelengths": 1.75, "electronic_permittivity": 3.05, "refractive_index_at_589_nm": 1.77, "refractive_index_at_589_nm_by_polarisation": {"perpendicular to the ab plane": 1.71, "along a": 1.8, "along b": 1.8}, "birefringence_at_long_wavelengths": 0.082, "birefringence_at_589_nm": 0.086, "abbe_number": 53, "onset_of_direct_absorption_at_1_per_μm_eV": 5.64, "onset_above_band_gap_eV": 0.49, "onset_of_direct_absorption_at_10_per_μm_eV": 6.14, "direct_absorption_at_589_nm_per_μm": 0, "efficiency_of_an_ideal_solar_cell_0.5_μm_thick_by_direct_absorption_percent": 0.0}, "structure": {"cell": {"a": 5.074, "b": 8.725, "c": 5.719, "beta": 107.57}, "sites": [["Na", "4g", 0, 0.1696, 0], ["Ga", "4h", 0, 0.3344, 0.5], ["Ge", "2c", 0, 0, 0.5], ["O", "4i", 0.254, 0, 0.3145], ["O", "8j", 0.222, 0.1626, 0.6887]], "relaxed_in": "r²SCAN", "starting_structure": "a calculated one from the Alexandria database"}, "ground_state": {"method": "r²SCAN", "program": "dft", "energy_above_hull_meV_per_atom": 12, "magnetic_order": "none"}, "notes_on_the_results": {"notes": ["Every transition is moved up by 1.10 eV, which makes the least direct gap 5.45 eV, as in HSE06. The band gap in HSE06 is 5.15 eV, and without phonons nothing is absorbed between the two.", "The transition across r²SCAN's least direct gap, at Γ, is forbidden or nearly so: its Kane energy 2|p|²/m is under 0.01 eV. The first transition at that point whose mean Kane energy is 1 eV or more lies 0.17 eV higher.", "Some polarisation reaches 1 per μm at 5.62 eV, and at 5.73 eV all of them do, a spread of 0.11 eV. The first polarisation lies at 28° from c and the last at 28° from a, 72° apart.", "Up to 12 eV, the mean ε₂, smoothed by 0.1 eV, has a peak of 4.6 at 11.3 eV.", "The onsets share the error of HSE06's gap. In our tests on crystals other than halides to which it gave 4 to 6 eV, HSE06 missed 14 measured band gaps by 0.4 eV on average, nearly always too narrow, and 28 edges of absorption by as much, either way."]}, "run_times": {"this_property": ["HSE06 single point with band energies (11 atoms, 45 k-points, bands at 7 k-points): 12 s on 16 vCPUs (Intel Xeon).", "r²SCAN single point with independent-particle optics (11 atoms, 180 k-points, 76 bands, k·p interpolation between the k-points): 63 s on 4 vCPUs (Intel Xeon).", "r²SCAN single point with independent-particle optics (11 atoms, 180 k-points, 1 k-point for the optics, 18 empty bands): 19 s on 4 vCPUs (Intel Xeon).", "Together these used 8.7 vCPU-minutes."]}}